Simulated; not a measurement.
{"series": "Permittivity and gap: rock-salt MgO with 1 M for Mg and 1 Mg vacancy in 16 formula units, in the lowest arrangement found, stress-free", "what_changes": "M", "about": "These values are gathered from the members' own records, and the series may have further members that aren't given here. A pair of members is compared in the methods that have both. The methods disagree on it if two put it in opposite orders, each by more than any stated margin, and it's otherwise too close to tell if one is within that margin. Signs are counted likewise. A percentage is null where the mean size is within the margin. Agreement between methods doesn't show that they're right.", "quantities": [{"quantity": "1000 over the mean static permittivity", "methods_and_checks": ["DFT in VASP at 0 K, in small ordered cells, from structures that the learned potential PET-MAD proposed. Each functional has its own relaxations. Of the checks against measurements that bear on such cells, r²SCAN+rVV10 passed 2 and missed 1, as the members' records say. It missed the check of changes with doping and alloying. A doped cell is one arrangement in one shape of cell, either of which can decide the sign of a change. Measured films of about Mg₁₃Be₃O₁₆ have a permittivity of 18 (Lee and others), nearly twice MgO's, which this method misses: r²SCAN+rVV10 gives about 9.6, against MgO's 9.5."], "members": [{"member": "Ge", "r²SCAN+rVV10": 98.2, "PBEsol": 90.9, "LDA": 98.1}, {"member": "Hf", "r²SCAN+rVV10": 91.3, "PBEsol": 85.4, "LDA": 90.9}, {"member": "Ti", "r²SCAN+rVV10": 82.5, "PBEsol": 75.8, "LDA": 82.5}, {"member": "Zr", "r²SCAN+rVV10": 88.6, "PBEsol": 83.1, "LDA": 88.8}], "agreement": {"margin": 0.8, "all methods": {"on_each_member's_sign": {"agree": 4, "disagree": 0}, "on_each_pair's_order": {"agree": 6, "disagree": 0}}, "PBEsol against r²SCAN+rVV10": {"on_each_member's_sign": {"agree": 4, "disagree": 0}, "on_each_pair's_order": {"agree": 6, "disagree": 0}, "mean_difference": -6.35, "mean_absolute_difference_as_percent_of_the_mean_size": 7.0, "mean_absolute_difference_in_changes_between_members_as_percent_of_their_mean_size": 12.4}, "LDA against r²SCAN+rVV10": {"on_each_member's_sign": {"agree": 4, "disagree": 0}, "on_each_pair's_order": {"agree": 6, "disagree": 0}, "mean_difference": -0.075, "mean_absolute_difference_as_percent_of_the_mean_size": 0.2, "mean_absolute_difference_in_changes_between_members_as_percent_of_their_mean_size": 3.8}}}, {"quantity": "the permittivity between fields of ±1 MV/cm along the most polarisable axis", "methods_and_checks": ["DFT in VASP at 0 K, in small ordered cells, from structures that the learned potential PET-MAD proposed. Each functional has its own relaxations. For such cells it has no check against measurements. A doped cell is one arrangement in one shape of cell, either of which can decide the sign of a change."], "members": [{"member": "Ge", "r²SCAN+rVV10": 10.7, "PBEsol": 11.6, "LDA": 10.7}, {"member": "Hf", "r²SCAN+rVV10": 11.3, "PBEsol": 12.0, "LDA": 11.3}, {"member": "Ti", "r²SCAN+rVV10": 12.9, "PBEsol": 14.2, "LDA": 12.9}, {"member": "Zr", "r²SCAN+rVV10": 11.5, "PBEsol": 12.2, "LDA": 11.4}], "agreement": {"margin": 0.4, "all methods": {"on_each_member's_sign": {"agree": 4, "disagree": 0}, "on_each_pair's_order": {"agree": 4, "disagree": 0, "too_close_to_tell": 2}}, "PBEsol against r²SCAN+rVV10": {"on_each_member's_sign": {"agree": 4, "disagree": 0}, "on_each_pair's_order": {"agree": 4, "disagree": 0, "too_close_to_tell": 2}, "mean_difference": 0.9, "mean_absolute_difference_as_percent_of_the_mean_size": 7.8, "mean_absolute_difference_in_changes_between_members_as_percent_of_their_mean_size": 29.4}, "LDA against r²SCAN+rVV10": {"on_each_member's_sign": {"agree": 4, "disagree": 0}, "on_each_pair's_order": {"agree": 5, "disagree": 0, "too_close_to_tell": 1}, "mean_difference": -0.025, "mean_absolute_difference_as_percent_of_the_mean_size": 0.2, "mean_absolute_difference_in_changes_between_members_as_percent_of_their_mean_size": 4.4}}}, {"quantity": "the gap, in eV", "methods_and_checks": ["DFT in VASP at 0 K, in small ordered cells, from structures that the learned potential PET-MAD proposed. Each functional has its own relaxations, but for the hybrids and any G₀W₀, which are on the r²SCAN+rVV10 structures. Of the checks against measurements that bear on such cells, HSE06 passed 1 and missed none, as the members' records say. A doped cell is one arrangement in one shape of cell, either of which can decide the sign of a change."], "members": [{"member": "Ge", "r²SCAN+rVV10": 5.01, "PBEsol": 4.08, "LDA": 4.39, "HSE06": 6.09, "dielectric-dependent hybrid": 7.47}, {"member": "Hf", "r²SCAN+rVV10": 5.55, "PBEsol": 4.5, "LDA": 4.84, "HSE06": 6.46, "dielectric-dependent hybrid": 7.75}, {"member": "Ti", "r²SCAN+rVV10": 3.65, "PBEsol": 3.28, "LDA": 3.28, "HSE06": 5.01, "dielectric-dependent hybrid": 6.21}, {"member": "Zr", "r²SCAN+rVV10": 5.45, "PBEsol": 4.54, "LDA": 4.88, "HSE06": 6.5, "dielectric-dependent hybrid": 7.75}], "agreement": {"margin": 0.02, "all methods": {"on_each_member's_sign": {"agree": 4, "disagree": 0}, "on_each_pair's_order": {"agree": 5, "disagree": 1}}, "PBEsol against r²SCAN+rVV10": {"on_each_member's_sign": {"agree": 4, "disagree": 0}, "on_each_pair's_order": {"agree": 5, "disagree": 1}, "mean_difference": -0.815, "mean_absolute_difference_as_percent_of_the_mean_size": 16.6, "mean_absolute_difference_in_changes_between_members_as_percent_of_their_mean_size": 33.6}, "LDA against r²SCAN+rVV10": {"on_each_member's_sign": {"agree": 4, "disagree": 0}, "on_each_pair's_order": {"agree": 5, "disagree": 1}, "mean_difference": -0.568, "mean_absolute_difference_as_percent_of_the_mean_size": 11.5, "mean_absolute_difference_in_changes_between_members_as_percent_of_their_mean_size": 17.4}, "HSE06 against r²SCAN+rVV10": {"on_each_member's_sign": {"agree": 4, "disagree": 0}, "on_each_pair's_order": {"agree": 5, "disagree": 1}, "mean_difference": 1.1, "mean_absolute_difference_as_percent_of_the_mean_size": 22.4, "mean_absolute_difference_in_changes_between_members_as_percent_of_their_mean_size": 22.5}, "dielectric-dependent hybrid against r²SCAN+rVV10": {"on_each_member's_sign": {"agree": 4, "disagree": 0}, "on_each_pair's_order": {"agree": 5, "disagree": 0, "too_close_to_tell": 1}, "mean_difference": 2.38, "mean_absolute_difference_as_percent_of_the_mean_size": 48.4, "mean_absolute_difference_in_changes_between_members_as_percent_of_their_mean_size": 20.2}}}]}